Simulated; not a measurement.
{"formula": "GaAlSb2", "space_group": "P-4m2", "property": "point defect", "of": {"defect": "interstitial Al"}, "method": {"name": "HSE06 supercell at one k-point, with the atoms relaxed from where r²SCAN+rVV10 left them after a search in PBEsol, and corrected for its size, with r²SCAN+rVV10's changes of energy in a larger supercell of 96 atoms", "program": "VASP 6.6.1, with our DFT code for the band gap and the permittivities, and pydefect 0.10.1 for the correction", "known_error": "This sort of defect wasn't checked systematically, but donors' levels deeper than 0.1 eV were 0.3 eV from measured ones on average, and anion vacancies' 0.5 eV; those tests had no larger supercell and no relaxation in the hybrid."}, "notes": ["Charges from +3 to +1 were calculated, in a supercell of 48 atoms whose images lie 11.5 Å apart. There, at one mean-value k-point, away from Γ, VASP relaxed 13 defect structures with PBEsol, and then, with r²SCAN+rVV10, the best at each charge that the defect held. A relaxation stops, often at its first step in the second functional, once it is predicted to gain under 4 meV more in the first or 8 meV in the second, and that gain is counted. One that runs out of steps may have up to 50 meV left. The size correction (after Kumagai and Oba) uses a static permittivity of 13.6.", "Only its likeliest places were calculated, so a lower one may have been missed. Only the nearest neighbours are listed, so longer bonds may be left out.", "A shallow level's depth isn't the hybrid's own, since the model takes its mass and permittivity from the study in r²SCAN.", "The remaining notes are on the crystal's structure and ground state.", "Without spin–orbit coupling, a narrow gap in r²SCAN+rVV10 of a compound of Sb, Te, Hg or Tl can be too wide as well as too narrow.", "With spin–orbit coupling a gap in r²SCAN+rVV10 is usually too narrow, so it needn't be nearer the real one than the gap without."], "caution": "Some of these results are doubtful; see the notes after them.", "structure": {"cell": {"a": 4.338, "c": 6.129}, "sites": [["Ga", "1a", 0, 0, 0], ["Al", "1c", 0.5, 0.5, 0.5], ["Sb", "2g", 0, 0.5, 0.2487]], "relaxed_in": "r²SCAN+rVV10", "starting_structure": "an ordered model of a disordered alloy, made by putting other elements into a structure from the Materials Project or the Crystallography Open Database and relaxing it with the learned potential PET-OMat"}, "values": {"host_band_gap_eV": 1.1, "stable_charges": [1, 0], "further_charges_may_be_stable": true, "transition_levels": [{"charges": "+1/0", "above_valence_band_eV": 1.09, "below_conduction_band_eV": 0.01, "kind": "shallow donor"}]}, "ground_state": {"method": "r²SCAN+rVV10", "program": "our DFT code", "energy_above_hull_meV_per_atom": 4, "magnetic_order": "none"}, "notes_on_the_results": {"notes": ["VASP then relaxed the perfect cell and three of the defect's structures in HSE06, on the same lattice but without dispersion forces. The perfect cell's atoms moved by up to 0.01 Å, which gained 0.00 eV, and the defect's structures were given the same moves beforehand. The valence-band top is the perfect cell's highest level, moved by r²SCAN's step from its k-point to the true top, and the gap of 1.1 eV is HSE06's by our DFT code. These values leave out spin–orbit coupling, which narrows the ground state's gap by 0.21 eV.", "With r²SCAN+rVV10, VASP also relaxed the states that are stable or nearly so in a larger supercell, of 96 atoms whose images lie 15.0 Å apart, and corrected them likewise. That changed their energies by −0.02 eV at +2 and −0.02 eV at +1. HSE06 wasn't run in that cell, and its energies at those charges are given the same changes.", "As the Fermi level rises through the gap, the defect's charge goes from +1 to 0. (+1/0) is shallow: no supercell had that charge, and a hydrogen-like model with a calculated band mass of 0.14 free-electron masses binds it by roughly 0.01 eV. No negative state was found to be stable in the gap.", "Counting from the valence-band top, the study from r²SCAN+rVV10's energies, in the same gap, has (+1/0) shallow, about 0.01 eV from the conduction-band bottom by a hydrogen-like model.", "At a charge of +1, it has 2 Ga at 2.80 Å, 2 Al at 2.80 Å and 6 Sb at 3.02 to 3.15 Å.", "At a charge of +3 it can rearrange, but the best such structure that was found misses being stable by 0.45 eV where it comes nearest: it has 4 Sb at 2.69 Å, 4 Ga at 3.15 to 3.20 Å and 2 Al at 3.16 to 3.18 Å.", "The defect's own relaxation in HSE06 gained 0.02 eV at +3, 0.00 eV at +2 and 0.00 eV at +1.", "No run was made at a charge of 0, so a deeper state there isn't ruled out. No run was made at a negative charge, since the search stops where PBEsol shows no level of the defect's own for more electrons, so such a state isn't ruled out.", "Another form of this crystal is 1 meV per atom lower, so this one may be unstable to a distortion that this supercell can't hold."]}, "run_times": {"this_property": ["Our DFT code, r²SCAN single point, 2 runs (4 atoms): 5 s (72 k-points) and 13 s (360 k-points) on 4 vCPUs.", "Our DFT code, r²SCAN single point with band energies, 5 runs (4 atoms, 245 k-points): from 7 s (bands at 7 k-points) to 17 s (bands at 100 k-points) on 4 vCPUs, summing to 53 s.", "Our DFT code, HSE06 single point with band energies (4 atoms, 108 k-points, bands at 2 k-points): 31 s on 16 vCPUs (Intel Xeon).", "Our DFT code, r²SCAN DFPT Γ-point phonons, permittivity and Born charges with their ground state (4 atoms, 245 k-points, 1,568-point k-mesh for the density and further k-points of its own for the field's response): 66 s on 16 vCPUs (Intel Xeon).", "pydefect, finite-size charge corrections, 21 runs: 2 to 3 s each on 4 vCPUs, summing to 45 s.", "Its runs, timed or not, include those on the perfect crystal, and the semilocal search for the defect's structures."]}}